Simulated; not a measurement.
{"formula": "SrLa2Te4", "space_group": "I-42d", "property": "Bader charges", "method": {"name": "r²SCAN+rVV10, with Bader's analysis of the density", "program": "our DFT code", "known_error": "In our tests on over 100 crystals, our DFT code's and VASP's mean charges of an element differed by 0.01 e in the median, and by about 0.3 e at most, in perchlorates, where our DFT code's match a calculation with all the electrons."}, "notes": ["A Bader charge is not an oxidation state: in a salt it's usually smaller, and in an alloy it also counts how the atoms share the space.", "Our own script averages the atoms' charges, and gives any maximum of the density on a bond between two like atoms of a non-metal or metalloid to those atoms.", "The values leave out spin–orbit coupling.", "The remaining notes are on the crystal's structure and ground state.", "The gap in r²SCAN+rVV10 is typically 20 to 30% too narrow, by our tests.", "With spin–orbit coupling a gap in r²SCAN+rVV10 is usually too narrow, so it needn't be nearer the real one than the gap without."], "values": {"mean_charges_e": {"Sr": 1.46, "La": 1.72, "Te": -1.23}, "mean_basin_volumes_Å3": {"Sr": 19.6, "La": 23.3, "Te": 41.3}}, "structure": {"cell": {"a": 9.743, "c": 9.747}, "sites": [["Sr", "4a", 0, 0, 0], ["La", "8d", 0.3722, 0.25, 0.125], ["Te", "16e", 0.0759, 0.1741, 0.3049]], "relaxed_in": "r²SCAN+rVV10", "starting_structure": "a calculated one, made by putting other elements into a structure from the Materials Project or the Crystallography Open Database and relaxing it with the learned potential PET-OMat"}, "ground_state": {"method": "r²SCAN+rVV10", "program": "our DFT code", "energy_above_hull_meV_per_atom": 0, "magnetic_order": "none"}, "run_times": {"this_property": ["Our DFT code, r²SCAN+rVV10 single point with Bader charges (14 atoms, 5×5×5 k-mesh): 50 s on 4 vCPUs (AMD EPYC)."]}}